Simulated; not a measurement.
{"formula": "InSe", "space_group": "Fm-3m", "property": "optical response and colour of a metal", "method": {"name": "r²SCAN", "program": "dft", "known_error": "In our tests on 21 metals, its reflectance near 633 nm missed the measured one by 4 percentage points in the median, but by 19 to 28 in copper, TiN and AuAl₂, and in an earlier test by 38 in VN."}, "notes": ["The spectrum is that of independent particles, without local fields or spin–orbit coupling. The free electrons' damping isn't calculated, but taken as 0.1 eV. The transitions between bands are smeared by 0.1 eV, and their lifetimes, which would smooth peaks and dips, are left out.", "A reflectance is a flat surface's at normal incidence, and the colour is that of its mirror reflection in daylight. They and ε are means over polarisations. The film is free-standing and has that mean ε, and the sunlight is AM1.5G. The sphere is far smaller than the wavelength, and a value for a range is a mean over photon energy. The dip is the lowest clear local minimum from 390 to 750 nm, and its place is only rough.", "The lowest plasmon is taken as the first energy at which ε₁ rises through zero with an ε₂ under 2, or under 5 if that zero is sharp. The strongest peak of energy loss can lie far higher."], "caution": "The crystal's structure or ground state is in some doubt; see the notes after the results.", "structure": {"cell": {"a": 5.862}, "sites": [["In", "4a", 0, 0, 0], ["Se", "4b", 0.5, 0.5, 0.5]], "relaxed_in": "r²SCAN", "starting_structure": "a calculated one from the Materials Cloud three-dimensional crystals database, as copied in the data set Massive Atomic Diversity"}, "values": {"unscreened_plasma_energy_of_free_electrons_eV": 6.53, "lowest_plasmon_eV": 1.91, "interband_onset_eV": 2.31, "width_of_clear_window_above_plasmon_eV": 0.41, "reflectance_percent": {"450 nm": 38, "550 nm": 19, "633 nm": 2, "650 nm": 19}, "permittivity_at_633_nm": {"ε1": 0.87, "ε2": 0.57}, "dip_in_reflectance": {"wavelength_nm": 630, "reflectance_percent": 2}, "interband_ε2": {"0.5 eV": 0.0, "0.75 eV": 0.0, "1 eV": 0.0, "1.25 eV": 0.0, "1.5 eV": 0.0, "2 eV": 0.0, "3 eV": 18, "5 eV": 7.2}, "colour_CIELAB": {"L*": 48, "a*": -5, "b*": -32, "C*": 33}, "sunlight_absorbed_by_an_opaque_piece_percent": 37, "daylight_through_a_10_nm_film_percent": 82, "absorption_of_a_small_sphere_in_water_um2_per_um3": {"400 to 700 nm": 7.4, "700 to 1350 nm": 26}, "mean_interband_ε2_from_800_to_2500_nm": 0.0}, "ground_state": {"method": "r²SCAN", "program": "dft", "energy_above_hull_meV_per_atom": 134, "magnetic_order": "none"}, "notes_on_the_results": {"notes": ["With the transitions between bands, the lowest plasmon lies at 1.91 eV, where the mean ε₁ rises through zero and ε₂, with the free electrons' part, is 0.61.", "Up to 8 eV, the mean ε₂ of the transitions between bands has local peaks of 25 at 3.3 eV and 9.4 at 4.4 eV. It first reaches 1 at 2.31 eV. It stays under 1 from the plasmon up to 2.31 eV, which is a clear window of 0.41 eV.", "Between 0.5 and 5 eV, a small sphere of it in water absorbs with its most prominent peak at 1.72 eV, where its cross-section for each volume is 220 μm² per μm³ and ε is −3.5 + 0.83i. The sphere's plasmon needs ε₁ near −3.5 and a small ε₂.", "The remaining notes are on the crystal's structure and ground state.", "The crystal lies 134 meV per atom above another structure of this formula, one from the Materials Project in space group P6_3/mmc."]}, "run_times": {"this_property": ["r²SCAN single point with independent-particle optics (2 atoms, 11×11×11 k-mesh, 15 empty bands): 18 s on 4 vCPUs (AMD EPYC)."]}}